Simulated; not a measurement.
{"formula": "CdInAsS", "space_group": "R3m", "property": "point defect", "of": {"defect": "Ni on In's site"}, "method": {"name": "r²SCAN+rVV10 supercell at one k-point, searched from several starting structures in PBEsol, corrected for its size, and set against HSE06's band edges", "program": "VASP 6.6.1, with our DFT code for the band edges and the permittivity, and pydefect 0.10.1 for the correction", "known_error": "Twenty-nine levels of Ti to Cu, nearly all in tetrahedral semiconductors, were 0.2 eV from measured ones on average, but both in gaps of over 3.5 eV were 0.8 too high; formation energies were 0.5 eV off for Schottky and Frenkel pairs, nearly all in halides, and a like calculation of neutral oxygen vacancies was 0.8 eV off."}, "notes": ["Charges from +3 to −3 were calculated, in a supercell of 48 atoms whose images lie 11.2 Å apart. There, at one mean-value k-point, away from Γ, VASP relaxed 36 defect structures with PBEsol, and then, with r²SCAN+rVV10, the best at each charge that the defect held. A relaxation stops, often at its first step in the second functional, once it is predicted to gain under 4 meV more in the first or 8 meV in the second, and that gain is counted. One that runs out of steps may have up to 50 meV left. The size correction (after Kumagai and Oba) uses a static permittivity of 11.4 to 12.4 by axis."], "caution": "Some of these results are doubtful; see the notes after them.", "values": {"host_band_gap_eV": 0.91, "stable_charges": [0, -1], "transition_levels": [{"charges": "0/-1", "above_valence_band_eV": 0.44, "below_conduction_band_eV": 0.48}], "formation_energy_with_fermi_level_at_valence_band_top_eV": {"+1": 1.91, "0": 1.78, "-1": 2.22, "-2": 3.62}, "formation_energy_with_fermi_level_in_mid_gap_eV": 1.76, "growth_for_these_energies": {"favours_the_defect": "most", "chemical_potentials_from_elements_at_0_K_eV": {"Ni": -0.37, "In": -0.46}, "in_equilibrium_with": ["the phases into which the crystal would decompose, in its place", "solid InAs from the Materials Project", "solid NiAs₂ from the Materials Project", "solid Ni₁₁As₈ from the Materials Project"]}, "unpaired_electrons": {"0": null, "-1": 2}, "capture_of_a_carrier": {"charge_before": 0, "captures": "electron", "zero_phonon_line_eV": 0.48, "relaxation_energy_eV": 0.2, "mean_phonon_energy_meV": 21, "huang_rhys_factor": 9.2, "classical_barrier_to_nonradiative_capture_eV": 0.1, "emission_peak_if_radiative_eV": 0.28, "emission_width_at_300_K_eV": 0.24}}, "structure": {"cell": {"a": 4.232, "c": 20.628}, "sites": [["Cd", "3a", 0, 0, 0], ["In", "3a", 0, 0, 0.4981], ["As", "3a", 0, 0, 0.8733], ["S", "3a", 0, 0, 0.3753]], "relaxed_in": "r²SCAN+rVV10", "starting_structure": "a calculated one, made by putting other elements into a structure from the Materials Project or the Crystallography Open Database and relaxing it with the learned potential PET-OMat"}, "ground_state": {"method": "r²SCAN+rVV10", "program": "our DFT code", "energy_above_hull_meV_per_atom": 20, "magnetic_order": "none"}, "notes_on_the_results": {"notes": ["Aligned by the mean electrostatic potential, HSE06's valence-band top lies 0.19 eV below r²SCAN+rVV10's, and its conduction-band bottom 0.21 eV above r²SCAN+rVV10's, whose gap is 0.52 eV with the supercell's settings. Unless it is said below, a deep level stays put while those edges move, so its depth changes by that edge's shift.", "No positive state was found to be stable in the gap (though the crossing (+1/0) lies only 0.13 eV inside the valence band).", "At a charge of −1, with two unpaired electrons and 74% of the atoms' spin on one Ni, it has 1 S at 2.23 Å and 3 As at 2.34 Å, where In had 1 S at 2.53 Å and 3 As at 2.59 Å. At a charge of 0, with three unpaired electrons and 59% of the atoms' spin on one Ni, it has 1 S at 2.21 Å and 3 As at 2.35 Å, where In had 1 S at 2.53 Å and 3 As at 2.59 Å.", "These energies put the crystal 20 meV per atom above its competing phases of other formulas, which is within the functional's error, so it is taken as level with them, which narrows the chemical potentials' range or fixes them.", "At a charge of 0 the defect can capture an electron from the conduction-band bottom, which frees 0.48 eV. The atoms then move, by 3.0 amu^½ Å in mass-weighted distance, and give 0.20 eV to phonons, so the emission peaks at 0.28 eV. Of that relaxation, 0.05 eV is the correction for the cell's size, mostly for the ions' polarisation beyond it. The motion and its forces are only those within the cell. By the forces that set off that motion, the phonons' mean energy is 21 meV, and so the Huang–Rhys factor is 9.2. That makes the band 0.15 eV wide at half its height in the cold, and 0.24 eV at 300 K. The two states' parabolas cross 0.10 eV up, which is the classical barrier to capture without light. Any error in HSE06's gap passes into these energies. Stiff modes rule the phonons' mean energy, so the Huang–Rhys factor is a lower bound. This isn't the light of a transition within Ni's own d or f shells, which wasn't calculated. In our tests in GaN, this method's emission peaks were 0.15 to 0.9 eV too low.", "Where Ni has a partly filled d or f shell, its levels are less sure, since r²SCAN misplaces such a shell. The spin isn't settled, since with one unpaired electron the charge of 0 lies only about 0.02 eV higher than with three.", "These numbers aren't settled, and are only for information. With the Fermi level at the valence-band top, the formation energy came out at 3.74 eV at a charge of +3.", "With the Fermi level at the valence-band top, the formation energy is 5.79 eV at a charge of −3. By these runs that charge is never stable, and in a larger cell the defect may not keep it.", "At a charge of +1, where it isn't stable, the last carriers may be the band's own, which only so small a cell holds near the defect. Only the nearest neighbours are listed, so longer bonds may be left out.", "The remaining notes are on the crystal's structure and ground state.", "At its size, the gap in r²SCAN+rVV10 is typically 20 to 40% too narrow, by our tests, and can be under half the real one."]}, "run_times": {"this_property": ["Our DFT code, r²SCAN single point, 2 runs (4 atoms): 3 s (108 k-points) and 4 s (392 k-points) on 4 vCPUs.", "Our DFT code, r²SCAN single point with band energies, 4 runs (4 atoms, 242 k-points): from 5 s (bands at 19 k-points) to 9 s (bands at 150 k-points) on 4 vCPUs (Intel Xeon), summing to 28 s.", "Our DFT code, HSE06 single point with band energies (4 atoms, 196 k-points, bands at 1 k-point): 35 s on 16 vCPUs (AMD EPYC).", "Our DFT code, r²SCAN single point with band energies (4 atoms, 196 k-points, bands at 4 k-points): 7 s on 4 vCPUs (AMD EPYC).", "Our DFT code, r²SCAN DFPT Γ-point phonons, permittivity and Born charges with their ground state (4 atoms, 392 k-points, further k-points of its own for the field's response): 40 s on 16 vCPUs (AMD EPYC).", "pydefect, finite-size charge corrections, 42 runs: 1 to 3 s each on 4 vCPUs (AMD EPYC), summing to 89 s.", "Its runs, timed or not, include those on the perfect crystal, and any on an element, but not those behind its hull of competing phases."]}}